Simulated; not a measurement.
{"formula": "InGa3P4", "space_group": "P-43m", "property": "surface energy and band edges", "of": {"face": "(2 1 0)", "terminations": ["half a plane of Ga, with P at 0.70 Å beneath it as cut", "P, with half a plane of Ga at 0.60 Å and P at 1.19 Å beneath it as cut"]}, "method": {"name": "r²SCAN on a slab", "program": "dft"}, "notes": ["The cut isn't flat, but goes round some atoms.", "The cut breaks 7.2 Ga–P (2.38 Å) and 4.3 In–P (2.51 Å) bonds per nm², for the two new faces together.", "The slab's two sides differ, so its energy and stress are their means, and any pair of numbers is in the order of the terminations.", "The slab is bare and stoichiometric. A learned potential (PET-OMat) chose its cut.", "The remaining notes are on the crystal's structure and ground state.", "The gap in r²SCAN is typically 20 to 30% too narrow, by our tests."], "caution": "Some of these results are doubtful; see the notes after them.", "structure": {"cell": {"a": 5.566}, "sites": [["In", "1a", 0, 0, 0], ["Ga", "3c", 0, 0.5, 0.5], ["P", "4e", 0.2602, 0.2602, 0.2602]], "relaxed_in": "r²SCAN", "starting_structure": "an ordered model of a disordered alloy, made by putting other elements into a structure from the Materials Project or the Crystallography Open Database and relaxing it with the learned potential PET-OMat", "slab": {"atoms": 64, "thickness_A": 19.9, "surface_cell": {"a": 5.57, "b": 12.45, "gamma": 90.0}}}, "values": {"mean_surface_energy_J_per_m2": null, "ionisation_energy_eV": null, "electron_affinity_eV": null}, "ground_state": {"method": "r²SCAN", "program": "dft", "energy_above_hull_meV_per_atom": 25, "magnetic_order": "none"}, "notes_on_the_results": {"notes": ["As cut, the slab has an electric field inside, from a polar cut or from charge that passes between its sides, and it wasn't relaxed. Another termination of this face needn't have one. Such a field tilts a slab's levels, and makes its energy depend on its thickness. So its figures are unreliable, and none is given as a value."], "on_the_method": {"known_error": "None applies, since it gives no value."}}, "run_times": {"this_property": ["The learned potential PET-OMat, first guess at the structure, which DFT may not use (8 atoms): 8 s on 4 vCPUs (AMD EPYC).", "The learned potential PET-OMat, screening and relaxations of candidate slabs, 3 runs (at most 128 atoms): from 50 s (1 face) to 3.3 min (9 faces) on 16 vCPUs (Intel Xeon), summing to 5.2 min.", "r²SCAN single point, 11 runs (cell with vacuum): from 19 s (40 atoms, 12 k-points) to 3.6 min (64 atoms, 50 k-points) on 16 vCPUs (AMD EPYC), summing to 12 min.", "r²SCAN single point, 11 runs: from 8 s (8 atoms, 80 k-points) to 77 s (8 atoms, 1,350 k-points) on 4 vCPUs (AMD EPYC), summing to 4.0 min.", "r²SCAN relaxation in a fixed cell, 8 runs (cell with vacuum): from 8 s (24 atoms, 9 k-points, 4 steps) to 2.5 min (128 atoms, 4 k-points, 8 steps) on 16 vCPUs (AMD EPYC), summing to 6.2 min.", "r²SCAN single point with band energies, 4 runs (cell with vacuum): from 23 s (32 atoms, 16 k-points, bands at 20 k-points) to 3.9 min (128 atoms, 4 k-points, bands at 12 k-points) on 16 vCPUs (AMD EPYC), summing to 6.9 min.", "r²SCAN single point with band energies (8 atoms, 54 k-points, bands at 1 k-point): 5 s on 4 vCPUs (AMD EPYC).", "HSE06 single point with band energies (8 atoms, 54 k-points, bands at 1 k-point): 12 s on 16 vCPUs (AMD EPYC).", "HSE06 single point, 3 runs (cell with vacuum): from 2.0 min (24 atoms, 9 k-points) to 3.7 min (40 atoms, 3 k-points) on 16 vCPUs (AMD EPYC), summing to 9.5 min.", "HSE06 single point (80 atoms, 2 k-points, cell with vacuum): 36 min on 32 vCPUs (AMD EPYC).", "Together these used 30 vCPU-hours.", "These runs were for 5 cuts of its faces together."]}}